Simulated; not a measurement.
{"formula": "Na2SnTeO6", "space_group": "P2_1/c", "property": "band gap", "method": {"name": "HSE06, without phonons or spin–orbit coupling, but for the values that name the coupling", "program": "dft", "known_error": "In our tests on 31 oxides and halides of Zn, Cd, Ga, In, Ge, Sn or Sb, HSE06's gap was nearly always narrower than the measured one, by 0.55 eV on average."}, "notes": ["The change that spin–orbit coupling makes to the gap is from HSE06 made self-consistent with it.", "The remaining notes are on the crystal's structure and ground state.", "A real form can lie above another if it is made at high pressure or temperature. DFT can also misrank two forms, as r²SCAN puts rutile above anatase, and hcp Co above bcc."], "values": {"band_gap_eV": 3.0, "gap_type": "direct", "valence_top_at": "Γ", "conduction_bottom_at": "Γ", "least_direct_gap_eV": 3.0, "band_gap_with_spin_orbit_eV": 3.0, "least_direct_gap_with_spin_orbit_eV": 3.0}, "structure": {"cell": {"a": 5.405, "b": 5.483, "c": 9.41, "beta": 125.07}, "sites": [["Na", "4e", 0.2406, 0.0409, 0.7498], ["Sn", "2a", 0, 0, 0], ["Te", "2d", 0.5, 0, 0.5], ["O", "4e", 0.1664, 0.1966, 0.4547], ["O", "4e", 0.2601, 0.7131, 0.4526], ["O", "4e", 0.3487, 0.0251, 0.2589]], "relaxed_in": "r²SCAN", "starting_structure": "a measured one from the Crystallography Open Database"}, "ground_state": {"method": "r²SCAN", "program": "dft", "energy_above_hull_meV_per_atom": 43, "band_gap_eV": 2.07, "band_gap_with_spin_orbit_eV": 2.08, "magnetic_order": "none"}, "notes_on_the_results": {"notes": ["The remaining notes are on the crystal's structure and ground state.", "The crystal lies 43 meV per atom above another structure of this formula, one from our own calculations in space group R3."]}, "run_times": {"this_property": ["HSE06 single point with band energies (20 atoms, 54 k-points, bands at 7 k-points): 53 s on 16 vCPUs (Intel Xeon).", "HSE06 single point (20 atoms, 18 k-points): 17 s on 16 vCPUs (AMD EPYC).", "HSE06+SOC single point (20 atoms, 18 k-points): 64 s on 16 vCPUs (AMD EPYC).", "Together these used 36 vCPU-minutes."]}}